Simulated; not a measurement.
{"formula": "NaYbP2S6", "space_group": "P-1", "property": "surface energy and work function", "of": {"face": "(0 0 1)", "terminations": ["S, with S at 0.13 Å and NaYb at 0.32 Å beneath it as cut", "PS, with S at 0.32 Å beneath it as cut"]}, "method": {"name": "r²SCAN+rVV10 on a slab", "program": "dft", "known_error": "In our r²SCAN tests on four faces of Fe and Ni, work functions were 0.25 to 1.0 eV too low, and Fe's mean surface energy matched measurement; other magnets' are untested."}, "notes": ["The slab was started in the crystal's magnetic order, and no other was tried at the face.", "Its f electrons can settle in other orbitals than the crystal's, which isn't checked directly. In our tests that moved a metal's surface energy by about 0.1 J/m², and made an oxide's far too high.", "The surface stress is rough: in our test on one face of a metal, it went from 0.8 to 1.9 N/m with the mesh and the thickness.", "The cut breaks 4.1 Yb–S (2.94 to 2.96 Å), 2.1 Na–S (3.21 Å) and 2.1 P–S (1.99 Å) bonds per nm², for the two new faces together.", "The slab's two sides differ, so its energy and stress are their means, and any pair of numbers is in the order of the terminations.", "The slab is bare and stoichiometric. A learned potential (PET-OMat) chose its cut and starting positions, from which r²SCAN+rVV10 relaxed it, with its middle held. A reconstruction may have been missed, and no other thickness was tried.", "The values leave out spin–orbit coupling.", "The remaining notes are on the crystal's structure and ground state.", "r²SCAN binds trivalent Yb too weakly, by about 0.6 eV for each Yb atom beyond its usual error, and divalent YbCl₂ by 0.4, in our tests against measurement. It also puts Yb's filled 4f levels too high, which narrows the gap of a compound of divalent Yb or closes it."], "caution": "Some of these results are doubtful; see the notes after them.", "structure": {"cell": {"a": 6.693, "b": 7.261, "c": 9.741, "alpha": 88.62, "beta": 77.33, "gamma": 88.92}, "sites": [["Na", "2i", 0.0148, 0.3806, 0.2903], ["Yb", "2i", 0.4286, 0.1221, 0.7148], ["P", "2i", 0.2887, 0.0694, 0.0671], ["P", "2i", 0.4394, 0.3945, 0.4386], ["S", "2i", 0.1725, 0.0061, 0.2682], ["S", "2i", 0.1343, 0.2459, 0.9705], ["S", "2i", 0.1737, 0.3054, 0.5632], ["S", "2i", 0.3414, 0.8087, 0.5712], ["S", "2i", 0.3814, 0.8397, 0.9413], ["S", "2i", 0.4175, 0.5163, 0.2545]], "relaxed_in": "r²SCAN+rVV10", "starting_structure": "a calculated one from the Materials Project", "slab": {"atoms": 40, "thickness_A": 19.0, "surface_cell": {"a": 7.26, "b": 6.69, "gamma": 91.1}}}, "values": {"mean_surface_energy_J_per_m2": null, "work_function_eV": [5.08, 6.01], "mean_tensile_surface_stress_averaged_over_directions_N_per_m": 0.6, "outer_atoms_move_out_from_slab_middle_A": [{"S": 0.0}, {"S": -0.41, "P": -0.04}]}, "ground_state": {"method": "r²SCAN+rVV10", "program": "dft", "energy_above_hull_meV_per_atom": 50, "magnetic_order": "ferromagnetic", "kind_of_order_is_decided_in_this_method": false}, "notes_on_the_results": {"notes": ["Relaxed in a learned potential, the crystal would itself distort in this face's cell. That may have lowered the surface energy by up to 0.10 J/m², so it isn't given as a value. The slab's free planes may have distorted too, so its other values are less sure.", "The final run, on a finer mesh than the relaxation's, leaves forces of up to 0.10 eV/Å, so the moves are rough.", "The remaining notes are on the crystal's structure and ground state.", "The crystal's relaxation moved far from the starting structure.", "The crystal lies 50 meV per atom above another structure of this formula, a measured one (COD 1526108) in space group P-1 too but with its atoms arranged differently.", "The magnetic order is undecided, since the lowest states are too close to rank with confidence. DFT often gives a metal weak moments that the real one lacks, so this one's may not be real.", "Spin–orbit coupling takes the ground state's density of states at the Fermi level from 0.52 to 0.89 per eV per atom. So large a change may come from a sharp peak, and is then unreliable."]}, "run_times": {"this_property": ["The learned potential PET-OMat, first guess at the structure, which DFT may not use (20 atoms): 16 s on 4 vCPUs (AMD EPYC).", "The learned potential PET-OMat, screening and relaxations of candidate slabs, 4 runs (at most 96 atoms): from 2.2 min (1 face) to 14 min (15 faces) on 16 vCPUs (AMD EPYC), summing to 23 min.", "r²SCAN+rVV10 relaxation in a fixed cell, 4 runs (40 atoms, spin-polarised, cell with vacuum): from 1.9 min (20 k-points, 7 steps) to 8.0 min (30 k-points, 10 steps) on 16 vCPUs (AMD EPYC), summing to 17 min.", "r²SCAN+rVV10 single point, 7 runs (spin-polarised): from 98 s (20 atoms, 480 k-points) to 8.4 min (40 atoms, 72 k-points, cell with vacuum) on 16 vCPUs, summing to 28 min.", "Together these used 18 vCPU-hours.", "These runs were for 4 cuts of its faces together."]}}